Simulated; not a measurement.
{"formula": "Hf8Rh3Ag", "space_group": "P4/mmm", "property": "electric field gradients and quadrupole couplings", "method": {"name": "r²SCAN", "program": "dft", "known_error": "In our tests on 74 crystals, 83 quadrupole couplings of various elements lay typically 10% from the measured ones, and within 25% four times in five, though small ones can be far off."}, "notes": ["The gradients are for atoms at rest. Vzz is the tensor's principal value of largest size. A coupling is the size of eQVzz/h, for the isotope's tabulated quadrupole moment Q (Stone, IAEA, INDC(NDS)-0833, 2021). A site's number counts its element's sites in the structure's order.", "Spin–orbit coupling is left out, which can move the gradients at and beside Hf. In our tests it moved some heavy elements' by next to nothing, and Bi's in Bi₂Se₃ by over half."], "caution": "Some of these results are doubtful; see the notes after them.", "structure": {"cell": {"a": 3.239, "c": 21.809}, "sites": [["Hf", "2g", 0, 0, 0.1672], ["Hf", "2g", 0, 0, 0.3184], ["Hf", "2h", 0.5, 0.5, 0.0754], ["Hf", "2h", 0.5, 0.5, 0.4112], ["Rh", "1a", 0, 0, 0], ["Rh", "2h", 0.5, 0.5, 0.2426], ["Ag", "1b", 0, 0, 0.5]], "relaxed_in": "r²SCAN", "starting_structure": "a guess, made by putting other elements into another crystal's structure, and relaxing or resizing it with learned potentials"}, "values": {"sites": {"Hf1": {"Vzz_1e21_V_per_m2": 8.89, "asymmetry": 0.0, "Vzz_axis": "along c", "isotope": "177Hf", "quadrupole_coupling_size_MHz": 724, "highest_NQR_line_MHz": 155}, "Hf2": {"Vzz_1e21_V_per_m2": -0.65, "asymmetry": 0.0, "Vzz_axis": "along c", "isotope": "177Hf", "quadrupole_coupling_size_MHz": 52.8, "highest_NQR_line_MHz": 11.3}, "Hf3": {"Vzz_1e21_V_per_m2": 8.12, "asymmetry": 0.0, "Vzz_axis": "along c", "isotope": "177Hf", "quadrupole_coupling_size_MHz": 662, "highest_NQR_line_MHz": 142}, "Hf4": {"Vzz_1e21_V_per_m2": 10.9, "asymmetry": 0.0, "Vzz_axis": "along c", "isotope": "177Hf", "quadrupole_coupling_size_MHz": 885, "highest_NQR_line_MHz": 190}, "Rh1": {"Vzz_1e21_V_per_m2": -1.32, "asymmetry": 0.0}, "Rh2": {"Vzz_1e21_V_per_m2": -2.65, "asymmetry": 0.0}, "Ag": {"Vzz_1e21_V_per_m2": -6.46, "asymmetry": 0.0}}}, "ground_state": {"method": "r²SCAN", "program": "dft", "energy_above_hull_meV_per_atom": 0, "magnetic_order": "none"}, "notes_on_the_results": {"notes": ["At Rh1, Rh2 and Ag, a coarser mesh of k-points may change the gradient by up to a quarter, or by 0.04 × 10²¹ V/m² where it is small."]}, "run_times": {"this_property": ["r²SCAN single point with electric field gradients (12 atoms, 784 k-points): 32 s on 16 vCPUs (Intel Xeon).", "r²SCAN single point with electric field gradients (12 atoms, 484 k-points): 75 s on 4 vCPUs (Intel Xeon).", "Together these used 14 vCPU-minutes."]}}